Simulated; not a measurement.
{"formula": "Ba2BN2Cl", "space_group": "I4_132", "property": "lattice thermal conductivity", "of": {"temperature_K": 600}, "method": {"name": "the phonons' Boltzmann equation by relaxation times, with three-phonon and isotope scattering, and wave-like tunnelling between branches, on forces from r²SCAN", "program": "The DFT code and phono3py 4.13, with our own scripts for the force constants", "known_error": "In our tests near 300 K, some in PBEsol, crystals that were too anharmonic for this method or had imaginary modes came out at 0.3 to 4 times the measured value."}, "notes": ["The crystal is taken as perfectly ordered, and any mixing of its elements on one kind of site, as in a solid solution, would usually lower the conductivity, and greatly if their masses differ widely.", "An element's sites are numbered in the order in which the structure lists them.", "Wavevectors q are in the reciprocal axes of the conventional cell.", "The remaining notes are on the crystal's structure and ground state.", "A real form can lie above another if it is made at high pressure or temperature. DFT can also misrank two forms, as r²SCAN puts rutile above anatase, and hcp Co above bcc.", "The gap in r²SCAN is typically 20 to 30% too narrow, by our tests."], "caution": "Some of these results are doubtful; see the notes after them.", "structure": {"cell": {"a": 14.743}, "sites": [["Ba", "8b", 0.875, 0.875, 0.875], ["Ba", "16e", 0.0312, 0.0312, 0.0312], ["Ba", "24f", 0.4089, 0, 0.25], ["B", "24h", 0.125, 0.4144, 0.8356], ["N", "48i", 0.0423, 0.4399, 0.8631], ["Cl", "24h", 0.125, 0.2337, 0.0163]], "relaxed_in": "r²SCAN", "starting_structure": "a calculated one from the Materials Project"}, "values": {"conductivity_W_per_m_K": null}, "ground_state": {"method": "r²SCAN", "program": "dft", "energy_above_hull_meV_per_atom": 10, "magnetic_order": "none"}, "notes_on_the_results": {"notes": ["The conductivity isn't settled, since the fitted force constants give imaginary phonons, among them one of 17i cm⁻¹ at q = (2/3, 1/3, 1/3) (in the Brillouin zone of I4_132), with 78% of its kinetic energy on Ba (38% on Ba3 and 25% on Ba2) and 11% on Cl, so the crystal may be unstable at 0 K in this method, though the error from the fit or the k-points can be as large in a soft mode.", "With the imaginary modes simply left out, phono3py gives 0.49 W/(m K) at 600 K, as a mean over directions. That is by relaxation times and tunnelling, and without four-phonon scattering. It may be far off, and counts as no value. In our test in DFT, five real crystals with modes of up to 110i cm⁻¹ came out at 0.3 to 1.9 times their measured conductivities.", "Its harmonic spectrum, by frozen waves, leaves it unsettled whether any mode is imaginary. The lowest came out at 9i cm⁻¹ at H.", "The remaining notes are on the crystal's structure and ground state.", "The crystal lies 10 meV per atom above another structure of this formula, one from OQMD in space group R-3m."]}, "run_times": {"this_property": ["Drawing of randomly displaced supercells: 5 s on 4 vCPUs (Intel Xeon).", "r²SCAN single point, 24 runs: from 36 s (216 atoms, 1 k-point) to 3.2 min (360 atoms, 2 k-points) on 16 vCPUs (Intel Xeon), summing to 38 min.", "r²SCAN DFPT permittivity and Born charges with their ground state (72 atoms, 2×2×2 k-mesh, further k-points of its own for the field's response): 72 s on 16 vCPUs (Intel Xeon).", "phono3py, harmonic phonons, after a fit of force constants to given forces (72 atoms, 125 q-points): 3.8 min on 16 vCPUs (AMD EPYC).", "phono3py, phonon Boltzmann transport by relaxation times with three-phonon scattering, after a fit of force constants to given forces (72 atoms, 125 q-points): 8.3 min on 16 vCPUs (AMD EPYC).", "Together these used 14 vCPU-hours."]}}